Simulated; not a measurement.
{"formula": "BiMo6Se8", "space_group": "R-3", "property": "optical response and colour of a metal", "method": {"name": "r²SCAN", "program": "dft", "known_error": "In our tests on 21 metals, its reflectance near 633 nm missed the measured one by 4 percentage points in the median, but by 19 to 28 in copper, TiN and AuAl₂, and in an earlier test by 38 in VN."}, "notes": ["The spectrum is that of independent particles, without local fields or spin–orbit coupling. The free electrons' damping isn't calculated, but taken as 0.1 eV. The transitions between bands are smeared by 0.1 eV, and their lifetimes, which would smooth peaks and dips, are left out.", "A reflectance is a flat surface's at normal incidence, and the colour is that of its mirror reflection in daylight. They and ε are means over polarisations. The film is free-standing and has that mean ε, and the sunlight is AM1.5G. The sphere is far smaller than the wavelength, and a value for a range is a mean over photon energy. The dip is the lowest clear local minimum from 390 to 750 nm, and its place is only rough.", "The lowest plasmon is taken as the first energy at which ε₁ rises through zero with an ε₂ under 2, or under 5 if that zero is sharp. The strongest peak of energy loss can lie far higher. Over 8 eV ε₁ often grazes zero, so the plasmon can be many eV wide, and another zero could have counted. Its energy hasn't been tested against measurement."], "values": {"unscreened_plasma_energy_of_free_electrons_eV": 1.44, "least_unscreened_plasma_energy_over_polarisations_eV": 1.24, "polarisation_of_plasmon_and_onset": "along c", "lowest_plasmon_eV": 21.46, "interband_onset_eV": null, "reflectance_percent": {"450 nm": 45, "550 nm": 44, "633 nm": 39, "650 nm": 39}, "permittivity_at_633_nm": {"ε1": 15, "ε2": 9.7}, "dip_in_reflectance": {"wavelength_nm": 670, "reflectance_percent": 38}, "interband_ε2": {"0.5 eV": 8.0, "0.75 eV": 14, "1 eV": 25, "1.25 eV": 15, "1.5 eV": 12, "2 eV": 10, "3 eV": 17, "5 eV": 11}, "colour_CIELAB": {"L*": 72, "a*": -3, "b*": -2, "C*": 4}, "sunlight_absorbed_by_an_opaque_piece_percent": 55, "daylight_through_a_10_nm_film_percent": 27, "width_of_hyperbolic_range_eV": 0.0, "absorption_of_a_small_sphere_in_water_um2_per_um3": {"400 to 700 nm": 7.9, "700 to 1350 nm": 4.7}, "mean_interband_ε2_from_800_to_2500_nm": 16}, "structure": {"cell": {"a": 9.622, "c": 11.868}, "sites": [["Bi", "3a", 0, 0, 0], ["Mo", "18f", 0.0144, 0.167, 0.4065], ["Se", "6c", 0, 0, 0.2396], ["Se", "18f", 0.0017, 0.3732, 0.2519]], "relaxed_in": "r²SCAN", "starting_structure": "a calculated one from the Alexandria database"}, "ground_state": {"method": "r²SCAN", "program": "dft", "energy_above_hull_meV_per_atom": 50, "magnetic_order": "none"}, "notes_on_the_results": {"notes": ["The free electrons' plasma energy is 1.44 eV (1.2 across c and 1.8 along c). The plasmon is given for light polarised along c, where the crystal conducts best. That polarisation's ε₁ first rises through zero at 0.39 eV, but with an ε₂ of 11 that is too damped to count as a plasmon. The lowest zero that is sharp, or has little loss, is the plasmon at 21.46 eV.", "Up to 8 eV, the mean ε₂ of the transitions between bands has local peaks of 25 at 1.0 eV and 19 at 3.2 eV. For light polarised along c, the ε₂ of the transitions between bands is already over 1 at 0.3 eV, the lowest energy that is looked at, so no onset is given. A clear window, in which it stays under 1 just above the plasmon, is looked for only where the plasmon lies under 5 eV.", "At 633 nm, depending on the polarisation, it reflects 37% across c and 43% along c, a contrast of 6 points.", "Between 0.5 and 5 eV, a small sphere of it in water absorbs with its most prominent peak at 1.60 eV, where its cross-section for each volume is 6.3 μm² per μm³ and ε is 7.1 + 11i for the polarisation that absorbs most. By 5 eV that cross-section has risen further, to 47. The sphere's plasmon needs ε₁ near −3.5 and a small ε₂.", "From 3.76 eV to 4.43 eV, ε₁ is negative for one polarisation and positive for another, and that is the widest of several such stretches. But to count as hyperbolic it has to be larger in size than ε₂ in both, and no such range is 0.05 eV wide. Within that stretch it comes nearest at 3.98 eV, where ε is 2.4 + 16i across c and −2.5 + 16i along c."]}, "run_times": {"this_property": ["r²SCAN single point with independent-particle optics (15 atoms, 200 k-points, 234 bands, k·p interpolation between the k-points): 82 s on 16 vCPUs (Intel Xeon)."]}}